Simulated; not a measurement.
{"formula": "Fe3Ge2", "space_group": "R-3m", "property": "altermagnetism and spin splitting", "method": {"name": "r²SCAN", "program": "dft", "known_error": "Its classing of a given order agreed with a second analysis for all 137 antiferromagnets in our tests, so it is as sure as the calculated order and structure."}, "notes": ["The remaining notes are on the crystal's structure and ground state.", "r²SCAN puts the magnetic metals Cr, Fe and Co too low in energy beside many of their compounds, so one that has been made can seem unstable, most of all where that element is among its competing phases.", "r²SCAN can give a metal moments that are too large, or that the real one lacks, and can choose the wrong order."], "values": {"is_altermagnet": false, "largest_spin_moment_within_a_sphere_μB": 2.46, "best_other_order_less_best_altermagnet_meV_per_magnetic_atom": -276}, "structure": {"cell": {"a": 5.009, "c": 19.053}, "sites": [["Fe", "18h", 0.1649, 0.8351, 0.4398], ["Ge", "6c", 0, 0, 0.1153], ["Ge", "6c", 0, 0, 0.3325]], "relaxed_in": "r²SCAN", "starting_structure": "a guess, made by putting other elements into another crystal's structure, and relaxing or resizing it with learned potentials"}, "ground_state": {"method": "r²SCAN", "program": "dft", "energy_above_hull_meV_per_atom": 24, "magnetic_order": "antiferromagnetic"}, "notes_on_the_results": {"notes": ["In the calculated order, spins are parallel out to 3.70 Å, and opposed in all of the Fe–Fe pairs at 4.06 Å and in none at 4.34 Å. The real crystal's pattern can be another.", "It isn't an altermagnet, since a translation takes one spin's atoms to the other's, which makes the two spins' bands the same at every k-point. Of the orders that were searched, the best altermagnet lies 276 meV per Fe higher. That compares the best order of each sort on the structure and k-points of the search's rougher runs, and so leaves out what each gains by relaxing."]}}